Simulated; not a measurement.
{"formula": "LiTlHgF6", "space_group": "P-31c", "property": "refractive index and optical absorption", "method": {"name": "r²SCAN by independent particles, moved to HSE06's gap, without excitons, local fields, phonons or spin–orbit coupling", "program": "dft", "known_error": "In our tests on 54 crystals with direct gaps over 1.2 eV, it missed the refractive index measured below the gap by 3% on average, while Abbe numbers were about a quarter too high, and absorption near the edge was often only half the measured."}, "notes": ["If p, d or f levels of Tl and Hg form a band edge, spin–orbit coupling mixes them, which can brighten a weak or forbidden transition, though not one that parity forbids, and can shrink the spread between polarisations.", "The onsets share the error of HSE06's gap. In our tests on 150 semiconductors to which it gave 1 to 4 eV, HSE06 missed the measured gap by 0.3 eV on average, and was up to about 1 eV too narrow in ionic ones.", "The remaining notes are on the crystal's structure and ground state.", "The gap of a halide in r²SCAN is typically 25 to 35% too narrow, by our tests.", "With spin–orbit coupling a gap in r²SCAN is usually too narrow, so it needn't be nearer the real one than the gap without."], "caution": "Some of these results are doubtful; see the notes after them.", "values": {"refractive_index_at_long_wavelengths": 1.64, "electronic_permittivity": 2.7, "refractive_index_at_589_nm": 1.67, "refractive_index_at_589_nm_by_polarisation": {"across c": 1.68, "along c": 1.65}, "birefringence_at_long_wavelengths": 0.032, "birefringence_at_589_nm": 0.033, "abbe_number": 32, "onset_of_direct_absorption_at_1_per_μm_eV": 4.16, "onset_above_band_gap_eV": 0.68, "onset_of_direct_absorption_at_10_per_μm_eV": 5.07, "direct_absorption_at_589_nm_per_μm": 0, "efficiency_of_an_ideal_solar_cell_0.5_μm_thick_by_direct_absorption_percent": 0.0}, "structure": {"cell": {"a": 5.463, "c": 9.67}, "sites": [["Li", "2c", "1/3", "2/3", 0.25], ["Tl", "2d", "2/3", "1/3", 0.25], ["Hg", "2b", 0, 0, 0], ["F", "12i", 0.0204, 0.3601, 0.1345]], "relaxed_in": "r²SCAN", "starting_structure": "a calculated one from the Alexandria database"}, "ground_state": {"method": "r²SCAN", "program": "dft", "energy_above_hull_meV_per_atom": 48, "magnetic_order": "none"}, "notes_on_the_results": {"notes": ["Every transition is moved up by 1.27 eV, which makes the least direct gap 3.48 eV, as in HSE06. That is also its band gap.", "The transition across r²SCAN's least direct gap, at Γ, is forbidden or nearly so: its Kane energy 2|p|²/m is under 0.01 eV. The first transition at that point whose mean Kane energy is 1 eV or more lies 1.48 eV higher.", "Direct absorption that is under 1 per μm, but can still matter in a thick piece, begins at the least direct gap of 3.48 eV.", "Some polarisation reaches 1 per μm at 4.13 eV, and at 4.24 eV all of them do, a spread of 0.11 eV. By axis, it is first reached at 4.13 eV across c and 4.24 eV along c.", "Up to 10 eV, the mean ε₂, smoothed by 0.1 eV, has peaks of 1.7 at 5.8 eV and 2.1 at 7.5 eV.", "Spin–orbit coupling, which is left out, narrows the least direct gap by 0.11 eV, and may move the onsets by as much."]}, "run_times": {"this_property": ["HSE06 single point with band energies (18 atoms, 48 k-points, bands at 4 k-points): 43 s on 16 vCPUs (Intel Xeon).", "r²SCAN single point with independent-particle optics (18 atoms, 75 k-points, 132 bands, k·p interpolation between the k-points): 40 s on 4 vCPUs (Intel Xeon).", "r²SCAN single point with independent-particle optics (18 atoms, 75 k-points, 1 k-point for the optics, 26 empty bands): 11 s on 4 vCPUs (Intel Xeon).", "Together these used 15 vCPU-minutes."]}}